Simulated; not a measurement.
{"formula": "HfGaAl", "space_group": "Cmmm", "property": "plasma frequency and Fermi velocity", "method": {"name": "r²SCAN", "program": "The DFT code and BoltzTraP2 26.3.1", "known_error": "In our tests on 28 metals, its plasma frequencies missed the measured ones by 13% in the median and were mostly too high, most of all in the magnets Fe and FeSn, at 1.7 and 2.6 times the measured."}, "notes": ["BoltzTraP2 interpolated the bands from 2244 irreducible k-points. The sums over the Fermi surface are at 300 K, without spin–orbit coupling. The plasma frequency is Drude's, unscreened. All electrons are taken to have one mean free path λ, which isn't calculated. Correlations that make electrons heavier are left out."], "values": {"plasma_frequency_eV": 4.21, "rms_fermi_velocity_1e5_m_per_s": 6.59, "resistivity_times_mean_free_path_1e-16_ohm_m2": 19.3, "lowest_plasma_frequency_eV": 3.43, "highest_plasma_frequency_eV": 4.61, "resistivity_times_mean_free_path_along_best_axis_1e-16_ohm_m2": 15.5, "resistivity_times_mean_free_path_along_worst_axis_1e-16_ohm_m2": 28.7}, "structure": {"cell": {"a": 3.979, "b": 12.664, "c": 4.097}, "sites": [["Hf", "4i", 0, 0.3456, 0], ["Ga", "4j", 0, 0.1708, 0.5], ["Al", "2a", 0, 0, 0], ["Al", "2c", 0.5, 0, 0.5]], "relaxed_in": "r²SCAN", "starting_structure": "a calculated one from the Alexandria database"}, "ground_state": {"method": "r²SCAN", "program": "dft", "energy_above_hull_meV_per_atom": 51, "magnetic_order": "none"}, "notes_on_the_results": {"notes": ["The plasma frequency is 4.61 eV along a, 4.49 along b and 3.43 along c, with a root mean square of 4.21. On their own k-mesh, these sums have 0.27 states per eV and atom at the Fermi level.", "The resistivity times λ is 15.5 × 10⁻¹⁶ Ω m² along a, 17.8 along b and 28.7 along c, with a harmonic mean of 19.3."]}, "run_times": {"this_property": ["r²SCAN single point with band energies (6 atoms, 400 k-points, bands at 132 k-points): 17 s on 4 vCPUs (AMD EPYC).", "r²SCAN single point with band energies, 6 runs (6 atoms, 400 k-points): from 7 s (bands at 336 k-points) to 19 s (bands at 2,244 k-points) on 16 vCPUs (AMD EPYC), summing to 62 s.", "BoltzTraP2, band interpolation and Boltzmann transport, 4 runs (6 atoms, 4 bands): from 7 s (132 irreducible k-points) to 47 s (2,244 irreducible k-points) on 4 vCPUs, summing to 72 s.", "Together these used 22 vCPU-minutes."]}}